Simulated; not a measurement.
{"formula": "Zn6Ga", "space_group": "R-3", "property": "optical response and colour of a metal", "method": {"name": "r²SCAN", "program": "dft", "known_error": "In our tests on 21 metals, its reflectance near 633 nm missed the measured one by 4 percentage points in the median, but by 19 to 28 in copper, TiN and AuAl₂, and in an earlier test by 38 in VN."}, "notes": ["The spectrum is that of independent particles, without local fields or spin–orbit coupling. The free electrons' damping isn't calculated, but taken as 0.1 eV. The transitions between bands are smeared by 0.1 eV, and their lifetimes, which would smooth peaks and dips, are left out.", "A reflectance is a flat surface's at normal incidence, and the colour is that of its mirror reflection in daylight. They and ε are means over polarisations. The film is free-standing and has that mean ε, and the sunlight is AM1.5G. The sphere is far smaller than the wavelength, and a value for a range is a mean over photon energy.", "The lowest plasmon is taken as the first energy at which ε₁ rises through zero with an ε₂ under 2, or under 5 if that zero is sharp. The strongest peak of energy loss can lie far higher. Over 8 eV ε₁ often grazes zero, so the plasmon can be many eV wide, and another zero could have counted. Its energy hasn't been tested against measurement."], "structure": {"cell": {"a": 11.11, "c": 3.104}, "sites": [["Zn", "18f", 0.0446, 0.2402, 0.4168], ["Ga", "3a", 0, 0, 0]], "relaxed_in": "r²SCAN", "starting_structure": "a calculated one from the Alexandria database"}, "values": {"unscreened_plasma_energy_of_free_electrons_eV": 7.3, "least_unscreened_plasma_energy_over_polarisations_eV": 6.91, "polarisation_of_plasmon_and_onset": "along c", "lowest_plasmon_eV": 12.05, "interband_onset_eV": null, "reflectance_percent": {"450 nm": 85, "550 nm": 82, "633 nm": 79, "650 nm": 79}, "permittivity_at_633_nm": {"ε1": -31, "ε2": 42}, "interband_ε2": {"0.5 eV": 88, "0.75 eV": 87, "1 eV": 78, "1.25 eV": 60, "1.5 eV": 55, "2 eV": 40, "3 eV": 9.5, "5 eV": 1.8}, "plasmonic_quality_−ε1/ε2_at_633_nm": 0.73, "colour_CIELAB": {"L*": 92, "a*": -1, "b*": -2, "C*": 3}, "sunlight_absorbed_by_an_opaque_piece_percent": 19, "daylight_through_a_10_nm_film_percent": 8, "width_of_hyperbolic_range_eV": 0.0, "absorption_of_a_small_sphere_in_water_um2_per_um3": {"400 to 700 nm": 4.5, "700 to 1350 nm": 2.0}, "mean_interband_ε2_from_800_to_2500_nm": 73}, "ground_state": {"method": "r²SCAN", "program": "dft", "energy_above_hull_meV_per_atom": 99, "magnetic_order": "none"}, "notes_on_the_results": {"notes": ["The free electrons' plasma energy is 7.30 eV (6.9 across c and 8.0 along c). The plasmon is given for light polarised along c, where the crystal conducts best. With the transitions between bands, the lowest plasmon lies at 12.05 eV, where that polarisation's ε₁ rises through zero and ε₂, with the free electrons' part, is 0.58.", "For light polarised along c, the ε₂ of the transitions between bands is already over 1 at 0.3 eV, the lowest energy that is looked at, so no onset is given. A clear window, in which it stays under 1 just above the plasmon, is looked for only where the plasmon lies under 5 eV.", "At 633 nm, by axis, ε is −24 + 50i across c and −45 + 27i along c. Depending on the polarisation, it reflects 75% across c and 87% along c, a contrast of 11 points by the unrounded values.", "The absorption of a small sphere of it in water has no strong, clear peak between 0.5 and 5 eV, but rises to 68 μm² per μm³ by 5 eV. The sphere's plasmon needs ε₁ near −3.5 and a small ε₂."]}, "run_times": {"this_property": ["r²SCAN single point with independent-particle optics (7 atoms, 686 k-points, 79 bands, k·p interpolation between the k-points): 84 s on 4 vCPUs (AMD EPYC)."]}}